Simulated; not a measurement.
{"formula": "C13H14Cl2N2O2RuS", "space_group": "P-1", "property": "electric field gradients and quadrupole couplings", "method": {"name": "r²SCAN+rVV10", "program": "dft", "known_error": "In our tests on 74 crystals, 83 quadrupole couplings of various elements lay typically 10% from the measured ones, and within 25% four times in five, though small ones can be far off."}, "notes": ["The gradients are for atoms at rest. Vzz is the tensor's principal value of largest size. A coupling is the size of eQVzz/h, for the isotope's tabulated quadrupole moment Q (Stone, IAEA, INDC(NDS)-0833, 2021). A site's number counts its element's sites in the structure's order.", "Our tests had no ²H, and no ¹⁴N in a molecule. Where water or a CH₃, NH₃ or NH₄ group turns, a measured coupling is an average, and can be far smaller.", "The remaining notes are on the crystal's structure and ground state.", "In a crystal of molecules, the gap in r²SCAN+rVV10 was typically 35 to 45% narrower than by G₀W₀ in our tests."], "caution": "Some of these results are doubtful; see the notes after them.", "structure": {"cell": {"a": 8.443, "b": 8.888, "c": 11.766, "alpha": 98.97, "beta": 95.79, "gamma": 114.81}, "sites": [["N", "2i", 0.0216, 0.2384, 0.2372], ["N", "2i", 0.318, 0.8427, 0.8836], ["H", "2i", -0.0249, 0.8598, 0.3774], ["H", "2i", 0.0092, 0.6848, 0.4138], ["H", "2i", 0.0489, 0.4703, 0.3212], ["H", "2i", 0.0552, 0.4204, 0.9822], ["H", "2i", 0.1209, 0.7925, 0.3075], ["H", "2i", 0.1643, 0.8802, 0.0838], ["H", "2i", 0.174, 0.1542, 0.4464], ["H", "2i", 0.3366, 0.1385, 0.147], ["H", "2i", 0.3721, 0.62, 0.3151], ["H", "2i", 0.3653, 0.5096, 0.9546], ["H", "2i", 0.3713, 0.1569, 0.3964], ["H", "2i", 0.3825, 0.2401, 0.5461], ["H", "2i", 0.4605, 0.2967, 0.8665], ["H", "2i", 0.5202, 0.4457, 0.2306], ["Ru", "2i", 0.2469, 0.8912, 0.7592], ["C", "2i", 0.0272, 0.8425, 0.0928], ["C", "2i", 0.0258, 0.0371, 0.8564], ["C", "2i", 0.0692, 0.8062, 0.3877], ["C", "2i", 0.0962, 0.1419, 0.1873], ["C", "2i", 0.0953, 0.3268, 0.9424], ["C", "2i", 0.1194, 0.4047, 0.2819], ["C", "2i", 0.2031, 0.0866, 0.8425], ["C", "2i", 0.2768, 0.2164, 0.1839], ["C", "2i", 0.2702, 0.3768, 0.9273], ["C", "2i", 0.2988, 0.4847, 0.2796], ["C", "2i", 0.2977, 0.1449, 0.4682], ["C", "2i", 0.3241, 0.2571, 0.878], ["C", "2i", 0.3789, 0.3883, 0.2306], ["O", "2i", 0.159, 0.9479, 0.6093], ["O", "2i", 0.3746, 0.807, 0.9634], ["S", "2i", 0.2531, 0.9435, 0.5018], ["Cl", "2i", 0.2557, 0.6484, 0.6237], ["Cl", "2i", 0.4575, 0.9282, 0.2602]], "relaxed_in": "r²SCAN+rVV10", "starting_structure": "a measured one from the Crystallography Open Database"}, "values": {"sites": {"N1": {"Vzz_1e21_V_per_m2": -3.2, "asymmetry": 0.4, "isotope": "14N", "quadrupole_coupling_size_MHz": 1.58, "highest_NQR_line_MHz": 1.34}, "N2": {"Vzz_1e21_V_per_m2": -2.27, "asymmetry": 0.56, "isotope": "14N", "quadrupole_coupling_size_MHz": 1.12, "highest_NQR_line_MHz": 1.0}, "H1": {"Vzz_1e21_V_per_m2": 2.69, "asymmetry": 0.03, "isotope": "2H", "quadrupole_coupling_size_MHz": 0.186, "highest_NQR_line_MHz": 0.141}, "H2": {"Vzz_1e21_V_per_m2": 2.67, "asymmetry": 0.02, "isotope": "2H", "quadrupole_coupling_size_MHz": 0.185, "highest_NQR_line_MHz": 0.14}, "H3": {"Vzz_1e21_V_per_m2": 2.76, "asymmetry": 0.07, "isotope": "2H", "quadrupole_coupling_size_MHz": 0.191, "highest_NQR_line_MHz": 0.147}, "H4": {"Vzz_1e21_V_per_m2": 2.97, "asymmetry": 0.06, "isotope": "2H", "quadrupole_coupling_size_MHz": 0.205, "highest_NQR_line_MHz": 0.157}, "H5": {"Vzz_1e21_V_per_m2": 2.76, "asymmetry": 0.03, "isotope": "2H", "quadrupole_coupling_size_MHz": 0.191, "highest_NQR_line_MHz": 0.144}, "H6": {"Vzz_1e21_V_per_m2": 2.88, "asymmetry": 0.08, "isotope": "2H", "quadrupole_coupling_size_MHz": 0.199, "highest_NQR_line_MHz": 0.153}, "H7": {"Vzz_1e21_V_per_m2": 2.73, "asymmetry": 0.03, "isotope": "2H", "quadrupole_coupling_size_MHz": 0.188, "highest_NQR_line_MHz": 0.143}, "H8": {"Vzz_1e21_V_per_m2": 2.9, "asymmetry": 0.08, "isotope": "2H", "quadrupole_coupling_size_MHz": 0.201, "highest_NQR_line_MHz": 0.155}, "H9": {"Vzz_1e21_V_per_m2": 2.84, "asymmetry": 0.07, "isotope": "2H", "quadrupole_coupling_size_MHz": 0.196, "highest_NQR_line_MHz": 0.151}, "H10": {"Vzz_1e21_V_per_m2": 2.87, "asymmetry": 0.05, "isotope": "2H", "quadrupole_coupling_size_MHz": 0.198, "highest_NQR_line_MHz": 0.151}, "H11": {"Vzz_1e21_V_per_m2": 2.69, "asymmetry": 0.04, "isotope": "2H", "quadrupole_coupling_size_MHz": 0.186, "highest_NQR_line_MHz": 0.141}, "H12": {"Vzz_1e21_V_per_m2": 2.84, "asymmetry": 0.04, "isotope": "2H", "quadrupole_coupling_size_MHz": 0.196, "highest_NQR_line_MHz": 0.149}, "H13": {"Vzz_1e21_V_per_m2": 2.85, "asymmetry": 0.04, "isotope": "2H", "quadrupole_coupling_size_MHz": 0.197, "highest_NQR_line_MHz": 0.15}, "H14": {"Vzz_1e21_V_per_m2": 2.81, "asymmetry": 0.05, "isotope": "2H", "quadrupole_coupling_size_MHz": 0.195, "highest_NQR_line_MHz": 0.148}, "Ru": {"Vzz_1e21_V_per_m2": 12.8, "asymmetry": 0.87, "isotope": "101Ru", "quadrupole_coupling_size_MHz": 142, "highest_NQR_line_MHz": 38.4}, "C1": {"Vzz_1e21_V_per_m2": 2.94, "asymmetry": 0.16}, "C2": {"Vzz_1e21_V_per_m2": 2.12, "asymmetry": 0.6}, "C3": {"Vzz_1e21_V_per_m2": 2.67, "asymmetry": 0.11}, "C4": {"Vzz_1e21_V_per_m2": -2.82, "asymmetry": 0.86}, "C5": {"Vzz_1e21_V_per_m2": 2.71, "asymmetry": 0.21}, "C6": {"Vzz_1e21_V_per_m2": -3.24, "asymmetry": 0.98}, "C7": {"Vzz_1e21_V_per_m2": 3.3, "asymmetry": 0.26}, "C8": {"Vzz_1e21_V_per_m2": 2.77, "asymmetry": 0.18}, "C9": {"Vzz_1e21_V_per_m2": 3.17, "asymmetry": 0.13}, "C10": {"Vzz_1e21_V_per_m2": 2.94, "asymmetry": 0.09}, "C11": {"Vzz_1e21_V_per_m2": 2.62, "asymmetry": 0.17}, "C12": {"Vzz_1e21_V_per_m2": 3.01, "asymmetry": 0.08}, "C13": {"Vzz_1e21_V_per_m2": 4.12, "asymmetry": 0.03}, "O1": {"Vzz_1e21_V_per_m2": 16.7, "asymmetry": 0.35, "isotope": "17O", "quadrupole_coupling_size_MHz": 10.3, "highest_NQR_line_MHz": 3.02}, "O2": {"Vzz_1e21_V_per_m2": 9.78, "asymmetry": 0.21, "isotope": "17O", "quadrupole_coupling_size_MHz": 6.05, "highest_NQR_line_MHz": 1.8}, "S": {"Vzz_1e21_V_per_m2": -22.1, "asymmetry": 0.57, "isotope": "33S", "quadrupole_coupling_size_MHz": 37.1, "highest_NQR_line_MHz": 19.5}, "Cl1": {"Vzz_1e21_V_per_m2": 12.8, "asymmetry": 0.21, "Vzz_axis": "towards a neighbouring Ru", "isotope": "35Cl", "quadrupole_coupling_size_MHz": 25.2, "highest_NQR_line_MHz": 12.7}, "Cl2": {"Vzz_1e21_V_per_m2": 17.5, "asymmetry": 0.21, "Vzz_axis": "towards a neighbouring Ru", "isotope": "35Cl", "quadrupole_coupling_size_MHz": 34.5, "highest_NQR_line_MHz": 17.4}}}, "ground_state": {"method": "r²SCAN+rVV10", "program": "dft", "energy_above_hull_meV_per_atom": 301, "magnetic_order": "none"}, "notes_on_the_results": {"notes": ["By Löwdin's projections, Cl1's p orbital along the axis of Vzz holds 1.74 electrons, and the two across it 1.95 each on average; Cl2's p orbital along the axis of Vzz holds 1.66 electrons, and the two across it 1.95 each on average. These counts move charge from anions to cations, so they compare only between sites with like neighbours, and to about 0.03 electron. In our tests such counts followed large changes of a gradient, but not always those of about 10%.", "Where the asymmetry is near 1, Vzz's sign and axis say little."]}, "run_times": {"this_property": ["r²SCAN+rVV10 single point with electric field gradients (70 atoms, 60 k-points): 64 s on 16 vCPUs (Intel Xeon).", "r²SCAN+rVV10 single point (70 atoms, 60 k-points): 60 s on 16 vCPUs (AMD EPYC).", "Together these used 33 vCPU-minutes."]}}